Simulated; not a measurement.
{"formula": "La2NiPdO6", "space_group": "C2/m", "property": "relaxed structure and formation energy", "method": {"name": "r²SCAN+U (U = 2.4 eV on Ni)", "program": "dft", "known_error": "On oxides and halides with a U in our tests, it missed measured formation enthalpies by 0.03 eV per atom and volumes by 1% on average. Its competing phases and elements may have used any of our builds. Put on one zero, their energies agreed within 0.13 meV per atom in nine of ten, but about one magnetic run in fifty ended in another state."}, "notes": ["A learned potential took the relaxation's first steps, and DFT finished it. No distortion of lower symmetry was looked for, except any that an order of spins or orbitals brings, so the crystal may be unstable against one.", "The hull is built from a list of measured and predicted phases of these elements, in the same method. Most of those were relaxed by a learned potential and then loosely by DFT, which in a few left the potential's cell as it was.", "The energies of the metals with a U, and of O₂, F₂ and Cl₂, each have a shift that is fitted to measured formation enthalpies.", "A label such as O1 counts that element's sites, in the structure's order.", "Its gap is called direct or indirect in the zone of the magnetic cell, which is twice as large as the crystal's primitive cell and folds its bands.", "In our tests on oxides of divalent Mn or Ni, the gap in r²SCAN with a U was mostly too narrow, by up to 1.8 eV.", "r²SCAN+U can choose the wrong magnetic order, or give one to a crystal that really has none."], "caution": "Some of these results are doubtful; see the notes after them.", "structure": {"cell": {"a": 9.669, "b": 5.509, "c": 5.645, "beta": 125.57}, "sites": [["La", "4i", 0.2501, 0, 0.741], ["Ni", "2a", 0, 0, 0], ["Pd", "2d", 0, 0.5, 0.5], ["O", "4i", 0.2521, 0, 0.1645], ["O", "8j", 0.0509, 0.2505, 0.3028]], "relaxed_in": "r²SCAN+U (U = 2.4 eV on Ni)", "before_relaxation": {"source": "a calculated one from the Alexandria database", "space_group": "C2/m", "cell": {"a": 9.778, "b": 5.558, "c": 5.69, "beta": 125.35}, "sites": [["La", "4i", 0.2501, 0, 0.7377], ["Ni", "2a", 0, 0, 0], ["Pd", "2d", 0, 0.5, 0.5], ["O", "4i", 0.2526, 0, 0.1575], ["O", "8j", 0.0569, 0.25, 0.3085]]}}, "values": {"formation_energy_eV_per_atom": -2.42, "energy_above_hull_meV_per_atom": 9, "band_gap_eV": 1.78, "gap_is_direct": true, "least_direct_gap_eV": 1.78, "density_g_per_cm3": 7.32, "volume_Å3_per_atom": 12.23, "magnetic_order": "antiferromagnetic", "kind_of_order_is_decided_in_this_method": true, "net_moment_μB_per_formula_unit": 0.0, "dimensions_of_bonding": 3, "is_polar": false, "nearest_neighbours_Å": {"Pd–O": 2.0, "Ni–O": 2.02, "La–O": 2.38}, "neighbours": {"La": "11 O (5 at 2.38 to 2.49 and 6 at 2.81 to 3.11 Å) [1 more O at 3.27 Å]", "Ni": "6 O (4 at 2.02 and 2 at 2.04 Å) [NiO₆ octahedron, angles 86 to 94°]", "Pd": "6 O (4 at 2.00 and 2 at 2.01 Å) [PdO₆ octahedron, angles 87 to 93°]", "O1": "1 Pd at 2.01 Å, 1 Ni at 2.04 Å (Pd–O–Ni 152°) and 3 La (1 at 2.38 and 2 at 2.81 Å)", "O2": "1 Pd at 2.00 Å, 1 Ni at 2.02 Å (Pd–O–Ni 157°) and 4 La (2 at 2.49, 1 at 3.10 and 1 at 3.11 Å)"}, "shortest_distances_of_other_pairs_Å": {"La–Ni": 3.38, "La–Pd": 3.39, "La–La": 3.87, "Ni–Pd": 3.93}, "lowest_mixture_of_other_formulas": [{"formula": "LaNiO3", "space_group": "R-3c", "share_of_atoms": 0.5, "formation_energy_eV_per_atom": -2.478, "structure_is_from": "the Materials Project"}, {"formula": "La2Pd2O7", "space_group": "Fd-3m", "share_of_atoms": 0.275, "formation_energy_eV_per_atom": -2.114, "structure_is_from": "Alexandria"}, {"formula": "La2Pd2O5", "space_group": "P4_2/m", "share_of_atoms": 0.225, "formation_energy_eV_per_atom": -2.483, "structure_is_from": "the Materials Project"}], "energy_above_that_mixture_meV_per_atom": -40}, "notes_on_the_results": {"notes": ["In a separate calculation of its elastic constants at 0 K, a strain lowered the structure's energy, so it came out mechanically unstable. These values are for it undistorted.", "Through its 11 O, La shares faces with 4 La, 3 Ni and 3 Pd, edges with 2 La, 1 Ni and 1 Pd, and corners with 10 La. Through its 6 O, Ni shares faces with 6 La, edges with 2 La, and corners with 6 Pd. Through its 6 O, Pd shares faces with 6 La, edges with 2 La, and corners with 6 Ni.", "The formation energy is relative to double hcp La, Ni's fitted energy, fcc Pd (ferromagnetic in r²SCAN, unlike the real metal; the moments lower that metal by about 10 meV per Pd atom) and O₂'s fitted energy.", "The crystal lies 9 meV per atom above another structure of this formula, one from Alexandria in space group P2_1/c. That structure has a formation energy of −2.429 eV per atom and 12.3 Å³ per atom, and is listed with 20 atoms in its primitive cell. On its own mesh of k-points, that structure's gap is 1.8 eV in r²SCAN+U (a full calculation may find another magnetic order, and a gap that differs by about 1 eV).", "Occupations of the d shells' natural orbitals, out of 1 for each spin, with U = 2.4 eV on Ni: Ni, majority 1.00 × 3, 0.97 × 2 and minority 0.99 × 3, 0.16 × 2."]}, "run_times": {"relaxation_and_ground_state": ["The learned potential PET-OMat, first guess at the structure, which DFT may not use (10 atoms): 9 s on 4 vCPUs (Intel Xeon).", "r²SCAN+U single point, 7 runs: from 7 s (10 atoms, 4×4×4 k-mesh, light settings) to 24 s (20 atoms, 32 k-points, spin-polarised, light settings) on 4 vCPUs (AMD EPYC), summing to 2.0 min.", "r²SCAN+U single point, 4 runs (spin-polarised): from 7 s (20 atoms, 32 k-points, light settings) to 31 s (20 atoms, 192 k-points) on 16 vCPUs (AMD EPYC), summing to 61 s.", "r²SCAN+U relaxation, 2 runs (spin-polarised, 5 steps): 8 s (10 atoms, 72 k-points) and 17 s (20 atoms, 32 k-points) on 16 vCPUs (AMD EPYC).", "r²SCAN+U single point with band energies, 3 runs (20 atoms, 192 k-points, spin-polarised): from 26 s (bands at 32 k-points) to 35 s (bands at 90 k-points) on 16 vCPUs (AMD EPYC), summing to 92 s.", "Together these used 56 vCPU-minutes."]}}